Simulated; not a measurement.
{"formula": "Pt4Cu4Au5", "space_group": "I4/m", "property": "Mössbauer parameters", "of": {"nucleus": "197Au"}, "method": {"name": "r²SCAN", "program": "dft", "known_error": "Those of linear gold(I) were 11 to 38% too small, and those of square-planar gold(III) up to 1.9 mm/s off, most of all where the measured one is near zero."}, "notes": ["Spin–orbit coupling is left out, which can move the gradients at and beside Pt and Au. In our tests it moved some heavy elements' by next to nothing, and Bi's in Bi₂Se₃ by over half."], "structure": {"cell": {"a": 9.918, "c": 3.976}, "sites": [["Pt", "8h", 0.0806, 0.384, 0], ["Cu", "8h", 0.1524, 0.766, 0], ["Au", "2a", 0, 0, 0], ["Au", "8h", 0.3047, 0.5498, 0]], "relaxed_in": "r²SCAN", "starting_structure": "a calculated one from the Alexandria database"}, "values": {"sites": {"Au1": {"isomer_shift_mm_per_s": null, "quadrupole_splitting_mm_per_s": -0.83, "Vzz_1e21_V_per_m2": -7.85, "asymmetry": 0, "Vzz_axis": "along c"}, "Au2": {"isomer_shift_mm_per_s": null, "quadrupole_splitting_mm_per_s": 0.8, "Vzz_1e21_V_per_m2": 6.97, "asymmetry": 0.72, "Vzz_axis": "at right angles to c"}}}, "ground_state": {"method": "r²SCAN", "program": "dft", "energy_above_hull_meV_per_atom": 57, "magnetic_order": "none"}, "notes_on_the_results": {"notes": ["The parameters are for atoms at rest. Velocities are for the γ ray of 77.3 keV. The splitting has the sign of eQVzz, for the ground level's tabulated quadrupole moment Q of +547 mb (Stone, IAEA, INDC(NDS)-0833, 2021). A site's number counts its element's sites in the structure's order.", "At Au1 the isomer shift comes out as +0.33 mm/s.", "At Au2 the isomer shift comes out as +0.72 mm/s.", "By Löwdin's projections in the DFT code, Au1's d orbitals hold 9.75 electrons, and dxy + dx²−y² − (dxz + dyz)/2 − dz² is +0.01, with z along the axis of Vzz; Au2's d orbitals hold 9.73 electrons, and dxy + dx²−y² − (dxz + dyz)/2 − dz² is −0.02, with z along the axis of Vzz. These counts move charge from anions to cations, so they compare only between sites with like neighbours, and to about 0.03 electron. A positive imbalance makes Vzz more positive, but uneven p orbitals, which aren't counted, often outweigh it.", "The isomer shift is against a source in Pt, from the density at the nucleus by a straight line that is fitted to the measured shifts of 12 sites. It misses those by nearly a fifth of their range, so the shift isn't given as a value."]}, "run_times": {"this_property": ["r²SCAN single point with electric field gradients (13 atoms, 1,029 k-points): 2.0 min on 4 vCPUs (Intel Xeon).", "r²SCAN single point with electric field gradients on a coarser k-mesh as a check (13 atoms, 648 k-points): 93 s on 4 vCPUs (Intel Xeon).", "r²SCAN single point (13 atoms, 648 k-points): 27 s on 16 vCPUs (Intel Xeon).", "Together these used 21 vCPU-minutes."]}}